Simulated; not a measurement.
{"formula": "Rb2CaSnBr6", "space_group": "P2_1/c", "property": "Mössbauer parameters", "of": {"nucleus": "119Sn"}, "method": {"name": "r²SCAN+rVV10", "program": "dft", "known_error": "In our tests its isomer shifts missed 27 measured ones by 0.12 mm/s on average, and its splittings were typically a quarter off, and too large for tin(II)."}, "notes": ["The parameters are for atoms at rest. Velocities are for the γ ray of 23.87 keV. The splitting has the sign of eQVzz, for the excited level's tabulated quadrupole moment Q of −132 mb (Stone, IAEA, INDC(NDS)-0833, 2021).", "The isomer shift is against CaSnO₃ or SnO₂, from the density at the nucleus by a straight line that is fitted to the measured shifts of 27 sites. How well it ranks similar crystals hasn't been tested.", "Spin–orbit coupling is left out, which can move the gradients at and beside Sn. In our tests it moved some heavy elements' by next to nothing, and Bi's in Bi₂Se₃ by over half.", "The remaining notes are on the crystal's structure and ground state.", "The gap of a halide in r²SCAN+rVV10 is typically 25 to 35% too narrow, by our tests.", "With spin–orbit coupling a gap in r²SCAN+rVV10 is usually too narrow, so it needn't be nearer the real one than the gap without."], "values": {"sites": {"Sn": {"isomer_shift_mm_per_s": 4.25, "quadrupole_splitting_mm_per_s": -0.09, "Vzz_1e21_V_per_m2": 1.08, "asymmetry": 0.44, "Vzz_axis": "at 86° to its shortest bond (to Br)"}}}, "structure": {"cell": {"a": 7.619, "b": 8.188, "c": 13.528, "beta": 124.04}, "sites": [["Rb", "4e", 0.2806, 0.0831, 0.7498], ["Ca", "2a", 0, 0, 0], ["Sn", "2d", 0.5, 0, 0.5], ["Br", "4e", 0.1492, 0.0176, 0.2465], ["Br", "4e", 0.2289, 0.6974, 0.0475], ["Br", "4e", 0.3583, 0.1893, 0.0473]], "relaxed_in": "r²SCAN+rVV10", "starting_structure": "a calculated one from the Alexandria database"}, "ground_state": {"method": "r²SCAN+rVV10", "program": "dft", "energy_above_hull_meV_per_atom": 24, "magnetic_order": "none"}, "notes_on_the_results": {"notes": ["By Löwdin's projections, Sn's valence shell holds 1.94 s and 1.43 p electrons, of which the p orbital along the axis of Vzz holds 0.47 electrons, and the two across it 0.48 each on average. These counts move charge from anions to cations, so they compare only between sites with like neighbours, and to about 0.03 electron. In our tests an imbalance of under 0.2 electron followed the gradient poorly. In a few test crystals an s electron was worth about +3.6 mm/s of shift, and a p electron −0.4."]}, "run_times": {"this_property": ["r²SCAN+rVV10 single point with electric field gradients (20 atoms, 60 k-points): 26 s on 16 vCPUs (Intel Xeon).", "r²SCAN+rVV10 single point (20 atoms, 60 k-points): 11 s on 16 vCPUs (AMD EPYC).", "Together these used 9.9 vCPU-minutes."]}}